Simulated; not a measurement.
{"series": "A metal's adatom takes a ligand from the terrace and desorbs (the metal and its face: Ir on Ir(111); the atoms of that element that it already has: 1; its other ligands, which are O atoms: 0; the atoms of that element on the cell's terrace: 1)", "what_changes": "the element that it takes", "about": "These values are gathered from the members' own records, and the series may have further members that aren't given here. A pair of members is compared in the methods that have both. The methods disagree on it if two put it in opposite orders, each by more than any stated margin, and it's otherwise too close to tell if one is within that margin. Signs are counted likewise. A percentage is null where the mean size is within the margin. Agreement between methods doesn't show that they're right.", "quantities": [{"quantity": "the barrier to the ligand's uptake, from the lowest earlier minimum, in eV", "methods_and_checks": ["Plane-wave PAW DFT on slabs in the DFT code, with no zero-point terms. A learned potential proposed the structures, r²SCAN+rVV10 converged them, and any other method is a single point on those. This sort of step hasn't been checked against measurements. In a related check of 14 measured bonds of H, O, Cl and I atoms to metals, r²SCAN+rVV10 overbound by a mean 12% (28% in the four with a halogen), where RPBE erred by 5%. RPBE has no dispersion term, so can put a state that dispersion binds, as it does a large adsorbed molecule, far too high. The methods' agreement is therefore also counted without it. Each member's path starts from just one arrangement. So a difference of several tenths of an eV, or as much as a barrier itself, may only reflect the side from which the ligand comes, or a missed path."], "members": [{"member": "O", "note": "Its own record lists a doubt. The barrier counts from before a move of 3.1 Å to the path's start, whose own saddle wasn't located. Its path ends 0.32 eV above the lowest adsorbed product found. ", "r²SCAN+rVV10": 1.11, "rev-vdW-DF2": 0.97, "RPBE": 0.98}, {"member": "F", "note": "Its own record lists a doubt.", "r²SCAN+rVV10": 0.54, "rev-vdW-DF2": 0.49, "RPBE": 0.45}, {"member": "Br", "note": "Its own record lists a doubt. The barrier's saddle is that of the approach across the terrace, with the new bond's atoms still 3.6 Å apart.", "r²SCAN+rVV10": 0.32, "rev-vdW-DF2": 0.27, "RPBE": 0.2}], "agreement": {"margin": 0.03, "all methods but RPBE": {"on_each_member's_sign": {"agree": 3, "disagree": 0}, "on_each_pair's_order": {"agree": 3, "disagree": 0}}, "all methods": {"on_each_member's_sign": {"agree": 3, "disagree": 0}, "on_each_pair's_order": {"agree": 3, "disagree": 0}}, "rev-vdW-DF2 against r²SCAN+rVV10": {"on_each_member's_sign": {"agree": 3, "disagree": 0}, "on_each_pair's_order": {"agree": 3, "disagree": 0}, "mean_difference": -0.08, "mean_absolute_difference_as_percent_of_the_mean_size": 12.2, "mean_absolute_difference_in_changes_between_members_as_percent_of_their_mean_size": 11.4}, "RPBE against r²SCAN+rVV10": {"on_each_member's_sign": {"agree": 3, "disagree": 0}, "on_each_pair's_order": {"agree": 3, "disagree": 0}, "mean_difference": -0.113, "mean_absolute_difference_as_percent_of_the_mean_size": 17.3, "mean_absolute_difference_in_changes_between_members_as_percent_of_their_mean_size": 5.1}}}, {"quantity": "the reaction energy of the ligand's uptake, to the lowest adsorbed product found, in eV", "methods_and_checks": ["Plane-wave PAW DFT on slabs in the DFT code, with no zero-point terms. A learned potential proposed the structures, r²SCAN+rVV10 converged them, and any other method is a single point on those. This sort of step hasn't been checked against measurements. In a related check of 14 measured bonds of H, O, Cl and I atoms to metals, r²SCAN+rVV10 overbound by a mean 12% (28% in the four with a halogen), where RPBE erred by 5%. RPBE has no dispersion term, so can put a state that dispersion binds, as it does a large adsorbed molecule, far too high. The methods' agreement is therefore also counted without it."], "members": [{"member": "O", "note": "Its own record lists a doubt.", "r²SCAN+rVV10": 0.33, "rev-vdW-DF2": 0.24, "RPBE": 0.16}, {"member": "F", "note": "Its own record lists a doubt.", "r²SCAN+rVV10": 0.38, "rev-vdW-DF2": 0.32, "RPBE": 0.19}, {"member": "Br", "note": "Its own record lists a doubt.", "r²SCAN+rVV10": 0.23, "rev-vdW-DF2": 0.17, "RPBE": 0.12}], "agreement": {"margin": 0.03, "all methods but RPBE": {"on_each_member's_sign": {"agree": 3, "disagree": 0}, "on_each_pair's_order": {"agree": 3, "disagree": 0}}, "all methods": {"on_each_member's_sign": {"agree": 3, "disagree": 0}, "on_each_pair's_order": {"agree": 2, "disagree": 0, "too_close_to_tell": 1}}, "rev-vdW-DF2 against r²SCAN+rVV10": {"on_each_member's_sign": {"agree": 3, "disagree": 0}, "on_each_pair's_order": {"agree": 3, "disagree": 0}, "mean_difference": -0.07, "mean_absolute_difference_as_percent_of_the_mean_size": 22.3, "mean_absolute_difference_in_changes_between_members_as_percent_of_their_mean_size": 20.0}, "RPBE against r²SCAN+rVV10": {"on_each_member's_sign": {"agree": 3, "disagree": 0}, "on_each_pair's_order": {"agree": 2, "disagree": 0, "too_close_to_tell": 1}, "mean_difference": -0.157, "mean_absolute_difference_as_percent_of_the_mean_size": 50.0, "mean_absolute_difference_in_changes_between_members_as_percent_of_their_mean_size": 53.3}}}, {"quantity": "the desorption energy of the lowest adsorbed product found, in eV", "methods_and_checks": ["Plane-wave PAW DFT on slabs in the DFT code, with no zero-point terms. A learned potential proposed the structures, r²SCAN+rVV10 converged them, and any other method is a single point on those. This sort of step hasn't been checked against measurements. In a related check of 14 measured bonds of H, O, Cl and I atoms to metals, r²SCAN+rVV10 overbound by a mean 12% (28% in the four with a halogen), where RPBE erred by 5%. RPBE has no dispersion term, so can put a state that dispersion binds, as it does a large adsorbed molecule, far too high. The methods' agreement is therefore also counted without it."], "members": [{"member": "O", "note": "Its own record lists a doubt.", "r²SCAN+rVV10": 4.4, "rev-vdW-DF2": 3.99, "RPBE": 2.93}, {"member": "F", "note": "Its own record lists a doubt.", "r²SCAN+rVV10": 3.94, "rev-vdW-DF2": 4.03, "RPBE": 3.03}, {"member": "Br", "note": "Its own record lists a doubt.", "r²SCAN+rVV10": 4.78, "rev-vdW-DF2": 4.74, "RPBE": 3.3}], "agreement": {"margin": 0.03, "all methods but RPBE": {"on_each_member's_sign": {"agree": 3, "disagree": 0}, "on_each_pair's_order": {"agree": 2, "disagree": 1}}, "all methods": {"on_each_member's_sign": {"agree": 3, "disagree": 0}, "on_each_pair's_order": {"agree": 2, "disagree": 1}}, "rev-vdW-DF2 against r²SCAN+rVV10": {"on_each_member's_sign": {"agree": 3, "disagree": 0}, "on_each_pair's_order": {"agree": 2, "disagree": 1}, "mean_difference": -0.12, "mean_absolute_difference_as_percent_of_the_mean_size": 4.1, "mean_absolute_difference_in_changes_between_members_as_percent_of_their_mean_size": 59.5}, "RPBE against r²SCAN+rVV10": {"on_each_member's_sign": {"agree": 3, "disagree": 0}, "on_each_pair's_order": {"agree": 2, "disagree": 1}, "mean_difference": -1.29, "mean_absolute_difference_as_percent_of_the_mean_size": 29.4, "mean_absolute_difference_in_changes_between_members_as_percent_of_their_mean_size": 67.9}}}, {"quantity": "the reaction energy, to the product in the gas, in eV", "methods_and_checks": ["Plane-wave PAW DFT on slabs in the DFT code, with no zero-point terms. A learned potential proposed the structures, r²SCAN+rVV10 converged them, and any other method is a single point on those. This sort of step hasn't been checked against measurements. In a related check of 14 measured bonds of H, O, Cl and I atoms to metals, r²SCAN+rVV10 overbound by a mean 12% (28% in the four with a halogen), where RPBE erred by 5%. RPBE has no dispersion term, so can put a state that dispersion binds, as it does a large adsorbed molecule, far too high. The methods' agreement is therefore also counted without it."], "members": [{"member": "O", "note": "Its own record lists a doubt.", "r²SCAN+rVV10": 4.73, "rev-vdW-DF2": 4.23, "RPBE": 3.09}, {"member": "F", "note": "Its own record lists a doubt.", "r²SCAN+rVV10": 4.32, "rev-vdW-DF2": 4.36, "RPBE": 3.22}, {"member": "Br", "note": "Its own record lists a doubt.", "r²SCAN+rVV10": 5.01, "rev-vdW-DF2": 4.91, "RPBE": 3.42}], "agreement": {"margin": 0.03, "all methods but RPBE": {"on_each_member's_sign": {"agree": 3, "disagree": 0}, "on_each_pair's_order": {"agree": 2, "disagree": 1}}, "all methods": {"on_each_member's_sign": {"agree": 3, "disagree": 0}, "on_each_pair's_order": {"agree": 2, "disagree": 1}}, "rev-vdW-DF2 against r²SCAN+rVV10": {"on_each_member's_sign": {"agree": 3, "disagree": 0}, "on_each_pair's_order": {"agree": 2, "disagree": 1}, "mean_difference": -0.187, "mean_absolute_difference_as_percent_of_the_mean_size": 4.6, "mean_absolute_difference_in_changes_between_members_as_percent_of_their_mean_size": 78.3}, "RPBE against r²SCAN+rVV10": {"on_each_member's_sign": {"agree": 3, "disagree": 0}, "on_each_pair's_order": {"agree": 2, "disagree": 1}, "mean_difference": -1.44, "mean_absolute_difference_as_percent_of_the_mean_size": 30.8, "mean_absolute_difference_in_changes_between_members_as_percent_of_their_mean_size": 78.3}}}]}